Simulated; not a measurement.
{"series": "Monolayers with W on the site of a cation beside a vacancy on the site of an anion", "what_changes": "the host", "about": "These values are gathered from the members' own records, and the series may have further members that aren't given here. A pair of members is compared in the methods that have both. The methods disagree on it if two put it in opposite orders, each by more than any stated margin, and it's otherwise too close to tell if one is within that margin. Signs are counted likewise. A percentage is null where the mean size is within the margin. Agreement between methods doesn't show that they're right.", "quantities": [{"quantity": "the neutral defect's formation energy, with every element from its own phase, in eV", "methods_and_checks": ["Plane-wave DFT, of single defects or pairs in free-standing monolayers, in cells of 72 to 252 sites at Γ, with no spin–orbit coupling. Each charge's lowest shape and spin was searched for, and charged cells are corrected to a lone defect. HSE06, r²SCAN+rVV10 and rev-vdW-DF2 are relaxed on their own lattices. The screened hybrid, whose exact exchange follows the sheet's screening, is a single point on HSE06's structure. X_Y is X on a site of Y, v a vacancy, ad an adatom and i an interstitial. The levels missed their lab check, by about 15% of the gap against 12 that were measured on substrates, and ordered those no better than chance. HSE06's type of doping was right in 24 of 26 cases. No formation energy was checked against a measurement."], "members": [{"member": "W_Mo–v_S in MoS₂", "HSE06": 3.08, "r²SCAN+rVV10": 3.19, "rev-vdW-DF2": 3.01}, {"member": "W_Mo–v_Se in MoSe₂", "HSE06": 3.2, "r²SCAN+rVV10": 3.27, "rev-vdW-DF2": 3.0}, {"member": "W_Mo–v_Te in MoTe₂", "HSE06": 3.19, "r²SCAN+rVV10": 3.21, "rev-vdW-DF2": 2.94}, {"member": "W_Hf–v_S in HfS₂", "note": "The defect overlaps its images, so this value depends on the cell's size. In r²SCAN+rVV10 it moves by +0.15 eV from Γ to the zone's boundary.", "HSE06": 7.49, "r²SCAN+rVV10": 7.66, "rev-vdW-DF2": 6.9}, {"member": "W_Zr–v_S in ZrS₂", "note": "The defect overlaps its images, so this value depends on the cell's size. In r²SCAN+rVV10 it moves by +0.13 eV from Γ to the zone's boundary.", "HSE06": 7.04, "r²SCAN+rVV10": 7.23, "rev-vdW-DF2": 6.48}, {"member": "W_Hf–v_Se in HfSe₂", "note": "The defect overlaps its images, so this value depends on the cell's size. In r²SCAN+rVV10 it moves by +0.24 eV from Γ to the zone's boundary.", "HSE06": 7.05, "r²SCAN+rVV10": 7.17, "rev-vdW-DF2": 6.31}, {"member": "W_Zr–v_Se in ZrSe₂", "note": "The defect overlaps its images, so this value depends on the cell's size. In r²SCAN+rVV10 it moves by +0.27 eV from Γ to the zone's boundary. In r²SCAN+rVV10 a carrier spreads over the cell, unlike in HSE06.", "HSE06": 6.69, "r²SCAN+rVV10": 6.85, "rev-vdW-DF2": 5.97}, {"member": "W_Pt–v_Se in PtSe₂", "note": "Its reservoir is a metal that HSE06 suits poorly. The defect overlaps its images, so this value depends on the cell's size. In r²SCAN+rVV10 it moves by +0.20 eV from Γ to the zone's boundary.", "HSE06": 3.41, "r²SCAN+rVV10": 3.2, "rev-vdW-DF2": 3.01}], "agreement": {"margin": 0.1, "all methods": {"on_each_member's_sign": {"agree": 8, "disagree": 0}, "on_each_pair's_order": {"agree": 21, "disagree": 0, "too_close_to_tell": 7}}, "r²SCAN+rVV10 against HSE06": {"on_each_member's_sign": {"agree": 8, "disagree": 0}, "on_each_pair's_order": {"agree": 21, "disagree": 0, "too_close_to_tell": 7}, "mean_difference": 0.0787, "mean_absolute_difference_as_percent_of_the_mean_size": 2.6, "mean_absolute_difference_in_changes_between_members_as_percent_of_their_mean_size": 5.9}, "rev-vdW-DF2 against HSE06": {"on_each_member's_sign": {"agree": 8, "disagree": 0}, "on_each_pair's_order": {"agree": 21, "disagree": 0, "too_close_to_tell": 7}, "mean_difference": -0.441, "mean_absolute_difference_as_percent_of_the_mean_size": 8.6, "mean_absolute_difference_in_changes_between_members_as_percent_of_their_mean_size": 13.0}}}, {"quantity": "the (+1/0) level, in eV above the middle of each method's own gap", "methods_and_checks": ["Plane-wave DFT, of single defects or pairs in free-standing monolayers, in cells of 72 to 252 sites at Γ, with no spin–orbit coupling. Each charge's lowest shape and spin was searched for, and charged cells are corrected to a lone defect. HSE06, r²SCAN+rVV10 and rev-vdW-DF2 are relaxed on their own lattices. The screened hybrid, whose exact exchange follows the sheet's screening, is a single point on HSE06's structure. X_Y is X on a site of Y, v a vacancy, ad an adatom and i an interstitial. The levels missed their lab check, by about 15% of the gap against 12 that were measured on substrates, and ordered those no better than chance. HSE06's type of doping was right in 24 of 26 cases. No formation energy was checked against a measurement."], "members": [{"member": "W_Mo–v_S in MoS₂", "note": "HSE06's gap is 2.22 eV.", "HSE06": -1.31, "screened hybrid": -1.28}, {"member": "W_Mo–v_Se in MoSe₂", "note": "No such level was found in or near the gap."}, {"member": "W_Mo–v_Te in MoTe₂", "note": "HSE06's gap is 1.57 eV. At the charge +1 the carrier is lower when spread over the cell in HSE06 and r²SCAN+rVV10, where a higher state that holds it is counted.", "HSE06": -1.05, "screened hybrid": -1.24, "r²SCAN+rVV10": -1.05, "rev-vdW-DF2": -1.39}, {"member": "W_Hf–v_S in HfS₂", "note": "HSE06's gap is 2.18 eV.", "HSE06": 0.66, "screened hybrid": 0.65, "r²SCAN+rVV10": 0.49, "rev-vdW-DF2": 0.24}, {"member": "W_Zr–v_S in ZrS₂", "note": "HSE06's gap is 2.05 eV.", "HSE06": 0.65, "screened hybrid": 0.62, "r²SCAN+rVV10": 0.52, "rev-vdW-DF2": 0.28}, {"member": "W_Hf–v_Se in HfSe₂", "note": "HSE06's gap is 1.36 eV.", "HSE06": 0.35, "screened hybrid": 0.33, "r²SCAN+rVV10": 0.23, "rev-vdW-DF2": -0.01}, {"member": "W_Zr–v_Se in ZrSe₂", "note": "HSE06's gap is 1.21 eV. In r²SCAN+rVV10 and r²SCAN+rVV10 with spin–orbit coupling a carrier spreads over the cell, unlike in HSE06.", "HSE06": 0.34, "screened hybrid": 0.32, "r²SCAN+rVV10": 0.25, "rev-vdW-DF2": 0.03}, {"member": "W_Pt–v_Se in PtSe₂", "note": "HSE06's gap is 1.98 eV.", "HSE06": -0.08, "screened hybrid": -0.07, "r²SCAN+rVV10": -0.08, "rev-vdW-DF2": -0.03}], "agreement": {"margin": 0.1, "all methods": {"on_each_member's_sign": {"agree": 4, "disagree": 0, "too_close_to_tell": 3}, "on_each_pair's_order": {"agree": 16, "disagree": 0, "too_close_to_tell": 5}}, "screened hybrid against HSE06": {"on_each_member's_sign": {"agree": 6, "disagree": 0, "too_close_to_tell": 1}, "on_each_pair's_order": {"agree": 18, "disagree": 0, "too_close_to_tell": 3}, "mean_difference": -0.0329, "mean_absolute_difference_as_percent_of_the_mean_size": 7.0, "mean_absolute_difference_in_changes_between_members_as_percent_of_their_mean_size": 7.7}, "r²SCAN+rVV10 against HSE06": {"on_each_member's_sign": {"agree": 5, "disagree": 0, "too_close_to_tell": 1}, "on_each_pair's_order": {"agree": 13, "disagree": 0, "too_close_to_tell": 2}, "mean_difference": -0.085, "mean_absolute_difference_as_percent_of_the_mean_size": 16.3, "mean_absolute_difference_in_changes_between_members_as_percent_of_their_mean_size": 11.8}, "rev-vdW-DF2 against HSE06": {"on_each_member's_sign": {"agree": 3, "disagree": 0, "too_close_to_tell": 3}, "on_each_pair's_order": {"agree": 11, "disagree": 0, "too_close_to_tell": 4}, "mean_difference": -0.292, "mean_absolute_difference_as_percent_of_the_mean_size": 59.1, "mean_absolute_difference_in_changes_between_members_as_percent_of_their_mean_size": 23.7}}}, {"quantity": "the (0/-1) level, in eV above the middle of each method's own gap", "methods_and_checks": ["Plane-wave DFT, of single defects or pairs in free-standing monolayers, in cells of 72 to 252 sites at Γ, with no spin–orbit coupling. Each charge's lowest shape and spin was searched for, and charged cells are corrected to a lone defect. HSE06, r²SCAN+rVV10 and rev-vdW-DF2 are relaxed on their own lattices. The screened hybrid, whose exact exchange follows the sheet's screening, is a single point on HSE06's structure. X_Y is X on a site of Y, v a vacancy, ad an adatom and i an interstitial. The levels missed their lab check, by about 15% of the gap against 12 that were measured on substrates, and ordered those no better than chance. HSE06's type of doping was right in 24 of 26 cases. No formation energy was checked against a measurement."], "members": [{"member": "W_Mo–v_S in MoS₂", "note": "HSE06's gap is 2.22 eV.", "HSE06": 0.67, "screened hybrid": 0.71, "r²SCAN+rVV10": 0.7, "rev-vdW-DF2": 0.76}, {"member": "W_Mo–v_Se in MoSe₂", "note": "HSE06's gap is 1.98 eV.", "HSE06": 0.49, "screened hybrid": 0.54, "r²SCAN+rVV10": 0.56, "rev-vdW-DF2": 0.62}, {"member": "W_Mo–v_Te in MoTe₂", "note": "HSE06's gap is 1.57 eV.", "HSE06": 0.32, "screened hybrid": 0.39, "r²SCAN+rVV10": 0.4, "rev-vdW-DF2": 0.5}, {"member": "W_Hf–v_S in HfS₂", "note": "HSE06's gap is 2.18 eV.", "HSE06": 1.05, "screened hybrid": 1.02, "r²SCAN+rVV10": 0.91, "rev-vdW-DF2": 0.68}, {"member": "W_Zr–v_S in ZrS₂", "note": "HSE06's gap is 2.05 eV.", "HSE06": 0.96, "screened hybrid": 0.92, "r²SCAN+rVV10": 0.87, "rev-vdW-DF2": 0.64}, {"member": "W_Hf–v_Se in HfSe₂", "note": "HSE06's gap is 1.36 eV.", "HSE06": 0.66, "screened hybrid": 0.63, "r²SCAN+rVV10": 0.57, "rev-vdW-DF2": 0.35}, {"member": "W_Zr–v_Se in ZrSe₂", "note": "HSE06's gap is 1.21 eV. In r²SCAN+rVV10 and r²SCAN+rVV10 with spin–orbit coupling a carrier spreads over the cell, unlike in HSE06.", "HSE06": 0.58, "screened hybrid": 0.56, "r²SCAN+rVV10": 0.54, "rev-vdW-DF2": 0.31}, {"member": "W_Pt–v_Se in PtSe₂", "note": "HSE06's gap is 1.98 eV.", "HSE06": 0.61, "screened hybrid": 0.72, "r²SCAN+rVV10": 0.72, "rev-vdW-DF2": 0.9}], "agreement": {"margin": 0.1, "all methods": {"on_each_member's_sign": {"agree": 8, "disagree": 0}, "on_each_pair's_order": {"agree": 11, "disagree": 6, "too_close_to_tell": 11}}, "screened hybrid against HSE06": {"on_each_member's_sign": {"agree": 8, "disagree": 0}, "on_each_pair's_order": {"agree": 19, "disagree": 0, "too_close_to_tell": 9}, "mean_difference": 0.0188, "mean_absolute_difference_as_percent_of_the_mean_size": 7.3, "mean_absolute_difference_in_changes_between_members_as_percent_of_their_mean_size": 23.8}, "r²SCAN+rVV10 against HSE06": {"on_each_member's_sign": {"agree": 8, "disagree": 0}, "on_each_pair's_order": {"agree": 19, "disagree": 0, "too_close_to_tell": 9}, "mean_difference": -0.00875, "mean_absolute_difference_as_percent_of_the_mean_size": 12.2, "mean_absolute_difference_in_changes_between_members_as_percent_of_their_mean_size": 40.5}, "rev-vdW-DF2 against HSE06": {"on_each_member's_sign": {"agree": 8, "disagree": 0}, "on_each_pair's_order": {"agree": 11, "disagree": 6, "too_close_to_tell": 11}, "mean_difference": -0.0725, "mean_absolute_difference_as_percent_of_the_mean_size": 36.7, "mean_absolute_difference_in_changes_between_members_as_percent_of_their_mean_size": 113.1}}}]}